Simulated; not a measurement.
{"material": "amorphous Sn₃₀Ga₂₇Zn₂₃In₂₀ oxide", "family": "amorphous oxide semiconductors", "design": {"base": "In", "second": "Zn", "second_percent": 23, "third": "Sn", "third_percent": 30, "fourth": "Ga", "fourth_percent": 27}, "nominal_atomic_percent": {"Ga": 10.65, "In": 7.89, "O": 60.55, "Sn": 11.83, "Zn": 9.07}, "method": "One cell of this glass, which learned potentials quenched from the melt and DFT then relaxed. One cell's values scatter about the glass's. Springs kept the hot anions from pairing. So fast a quench leaves more disorder than a real glass has, and the composition may really crystallise or unmix. VASP then calculated the cells in r²SCAN+rVV10 at one k-point, without spin. A cell counts as relaxed if no force is over 0.15 eV/Å. A learned potential proposes how the ions follow a strain or a field, and directions in which it slides are pinned. That can leave one cell's modulus a fifth too high. The moduli are Voigt's averages, an upper bound. Neighbours are counted within 1.32 times the cation's usual distance to its three nearest anions, and their means are over the cations. The mean bond length averages each kind of bond's median. The formation energy is from the elements' crystals and molecules, whose runs had their own cutoff and k-meshes, with no correction. The electrons' responses are plain r²SCAN's. ε∞ is from our DFT code, by perturbation theory on a 3×3×3 mesh, with the cells as VASP had relaxed them. The ions' part of κ is VASP's, with Born charges from a finite field at one k-point. The spectrum is VASP's, of independent electrons on a 3×3×3 mesh, with the empty bands raised by HSE06's shift. Tauc's line is fitted where α is 30,000 to 200,000 per cm, and no gap is given where it ends well below the cells' lowest transitions. The index is at 633 nm, from our DFT code's ε∞, with that spectrum's dispersion.", "check_against_measurements": {"summary": "Against measurements on dense films and bulk glasses of oxides and oxynitrides, this method's mean error, and its root-mean-square error in a change, were: density 1% low and 5% (45 cases); Young's modulus 18% low and 21% (29 cases); index 1% high and 3% (34 cases); dielectric constant κ 3% low and 37% (76 cases); Tauc gap 13% low and 23% (31 cases, and 1 with no value). Over amorphous materials of all sorts, they were 1% high and 2% for 50 bond lengths, and 1% high and 13% for 53 coordination numbers. No formation energy or thermal conductivity was compared. Those cases had ε∞ from VASP's finite field at one k-point, so the index and κ with our DFT code's ε∞ haven't been compared with measurements.", "properties": {"density": {"bar": "met", "least_change_taken_as_resolved": "12%"}, "Young's modulus": {"bar": "missed, with an error in a change of 21% (23% among films), against a bar of 11% and 64% for predicting no change", "least_change_taken_as_resolved": "26%"}, "refractive index": {"bar": "missed, with an error in a change of 4.1% among films, against a bar of 3.5% and 19% for predicting no change", "least_change_taken_as_resolved": "7%"}, "dielectric constant κ": {"bar": "missed, with an error in a change of 37% (45% among films), against a bar of 15% and 90% for predicting no change", "least_change_taken_as_resolved": "57%"}, "mean bond length": {"bar": "missed, with an error in a change of 2.7% among films, against a bar of 2% and 22% for predicting no change", "least_change_taken_as_resolved": "4%"}, "mean coordination number": {"bar": "missed, with an error in a change of 13% (15% among films), against a bar of 10% and 69% for predicting no change", "least_change_taken_as_resolved": "17%"}}}, "atoms_in_the_cell": {"Ga": 11, "In": 7, "O": 60, "Sn": 12, "Zn": 9}, "density_g_per_cm3": 5.931, "youngs_modulus_gpa": 108.45, "mean_coordination": 5.026, "mean_bond_length_angstrom": 2.017, "formation_energy_ev_per_atom": -1.782, "static_dielectric_constant": 13.017, "refractive_index": 2.046, "bulk_modulus_gpa": 100.268, "shear_modulus_gpa": 41.088, "electronic_dielectric_constant": 3.996, "hse06_gap_between_levels_at_gamma_ev": 2.372, "failures": [], "structure_from_the_learned_potential": {"cubic_cell_side_angstrom": 10.851, "positions_angstrom": {"Ga": [[7.207, 3.281, 5.014], [3.133, 5.81, 10.272], [6.448, 10.654, 0.839], [3.15, 7.89, 1.822], [0.454, 6.341, 8.694], [9.26, 9.452, 4.752], [5.774, 7.81, 10.843], [2.513, 6.36, 4.413], [0.439, 6.239, 1.007], [3.175, 3.485, 3.182], [1.157, 9.264, 10.782]], "In": [[1.399, 4.285, 6.498], [4.744, 4.508, 6.423], [8.17, 5.013, 2.083], [9.295, 9.299, 1.286], [3.91, 1.415, 6.622], [5.003, 1.077, 3.643], [3.785, 10.685, 10.292]], "O": [[10.294, 5.417, 2.239], [3.415, 3.99, 10.469], [8.051, 6.401, 6.755], [10.503, 0.087, 7.954], [6.068, 3.493, 9.487], [10.769, 8.055, 8.212], [8.523, 3.903, 0.423], [10.089, 9.898, 3.088], [8.819, 4.945, 8.839], [5.983, 8.102, 4.93], [4.436, 2.588, 2.203], [7.582, 10.015, 3.959], [1.509, 3.273, 2.453], [2.544, 1.395, 0.205], [1.048, 5.281, 4.575], [8.436, 9.212, 6.521], [1.981, 9.779, 9.256], [2.757, 8.599, 6.819], [5.241, 5.865, 7.845], [1.697, 0.396, 3.144], [10.796, 7.989, 0.56], [2.289, 6.159, 8.652], [5.514, 1.197, 0.067], [3.607, 5.259, 3.351], [9.443, 0.573, 5.123], [5.54, 9.589, 10.434], [10.117, 2.089, 2.62], [6.079, 4.678, 1.279], [2.026, 0.492, 6.401], [2.319, 7.938, 3.478], [0.226, 5.388, 10.249], [5.374, 10.309, 2.398], [3.443, 2.302, 4.61], [3.201, 5.965, 6.072], [7.32, 8.74, 1.224], [8.422, 2.944, 6.389], [6.154, 4.814, 4.816], [7.124, 0.467, 7.412], [3.086, 3.38, 7.342], [4.205, 7.254, 9.923], [4.953, 7.551, 1.8], [7.123, 6.613, 2.962], [0.231, 9.073, 5.633], [4.999, 10.846, 5.471], [3.712, 1.254, 8.716], [8.693, 4.171, 3.962], [0.39, 2.87, 5.276], [8.909, 1.975, 8.936], [5.622, 8.53, 7.694], [10.831, 10.636, 0.449], [8.171, 0.374, 1.305], [10.716, 5.703, 7.014], [9.223, 7.526, 4.585], [2.286, 6.433, 0.978], [5.724, 2.68, 6.464], [6.974, 1.954, 3.73], [0.696, 3.4, 8.425], [0.287, 2.343, 10.695], [2.678, 9.402, 0.942], [7.091, 6.852, 10.052]], "Sn": [[6.429, 9.667, 6.269], [9.763, 7.527, 6.507], [8.625, 0.889, 3.232], [3.875, 7.323, 7.74], [10.71, 3.914, 3.615], [0.986, 1.45, 1.562], [2.338, 2.631, 9.321], [5.194, 3.109, 0.4], [9.013, 1.086, 7.026], [9.898, 3.655, 9.838], [6.356, 8.595, 3.029], [1.231, 9.752, 7.34]], "Zn": [[5.427, 5.554, 2.899], [1.131, 9.48, 3.799], [10.202, 0.76, 9.758], [6.539, 2.14, 8.273], [8.921, 4.642, 7.007], [6.842, 6.995, 8.154], [7.239, 4.935, 10.025], [7.38, 6.543, 4.922], [1.456, 1.359, 4.802]]}}, "structure_relaxed_by_dft": {"cubic_cell_side_angstrom": 10.835, "positions_angstrom": {"Ga": [[7.177, 3.267, 5.008], [3.105, 5.801, 10.269], [6.452, 10.64, 0.831], [3.15, 7.896, 1.829], [0.401, 6.318, 8.714], [9.257, 9.428, 4.745], [5.771, 7.799, 10.823], [2.499, 6.376, 4.425], [0.44, 6.217, 1.034], [3.161, 3.508, 3.179], [1.165, 9.235, 10.752]], "In": [[1.406, 4.289, 6.503], [4.739, 4.507, 6.411], [8.139, 4.996, 2.077], [9.297, 9.289, 1.272], [3.924, 1.409, 6.595], [4.969, 1.074, 3.608], [3.788, 10.668, 10.27]], "O": [[10.254, 5.398, 2.249], [3.415, 3.979, 10.445], [8.04, 6.374, 6.748], [10.496, 0.086, 7.949], [6.065, 3.499, 9.459], [10.73, 8.044, 8.21], [8.478, 3.888, 0.418], [10.082, 9.885, 3.078], [8.88, 4.992, 8.844], [5.976, 8.081, 4.923], [4.422, 2.604, 2.194], [7.573, 9.993, 3.956], [1.493, 3.284, 2.448], [2.516, 1.398, 0.16], [1.038, 5.279, 4.571], [8.418, 9.175, 6.517], [1.998, 9.753, 9.221], [2.723, 8.547, 6.778], [5.23, 5.853, 7.845], [1.717, 0.41, 3.137], [10.779, 7.956, 0.544], [2.256, 6.155, 8.648], [5.502, 1.208, 0.087], [3.594, 5.282, 3.354], [9.426, 0.569, 5.12], [5.549, 9.583, 10.393], [10.109, 2.081, 2.653], [6.055, 4.702, 1.27], [2.032, 0.493, 6.396], [2.326, 7.959, 3.491], [0.274, 5.329, 10.271], [5.367, 10.283, 2.389], [3.431, 2.322, 4.615], [3.183, 5.939, 6.081], [7.323, 8.732, 1.221], [8.417, 2.939, 6.375], [6.131, 4.818, 4.802], [7.122, 0.459, 7.38], [3.093, 3.375, 7.341], [4.185, 7.25, 9.916], [4.954, 7.543, 1.8], [7.129, 6.614, 2.949], [0.233, 9.06, 5.621], [5.001, 10.834, 5.438], [3.761, 1.237, 8.685], [8.661, 4.153, 3.957], [0.38, 2.872, 5.299], [8.885, 1.985, 8.917], [5.585, 8.519, 7.664], [10.825, 10.601, 0.449], [8.174, 0.383, 1.302], [10.708, 5.692, 6.999], [9.218, 7.497, 4.574], [2.289, 6.426, 1.007], [5.731, 2.68, 6.436], [6.949, 1.94, 3.714], [0.7, 3.354, 8.432], [0.213, 2.315, 10.734], [2.685, 9.407, 0.935], [7.101, 6.858, 10.022]], "Sn": [[6.419, 9.65, 6.247], [9.751, 7.506, 6.496], [8.61, 0.89, 3.232], [3.85, 7.304, 7.742], [10.68, 3.907, 3.629], [0.981, 1.451, 1.561], [2.378, 2.621, 9.272], [5.194, 3.123, 0.394], [9.014, 1.09, 7.017], [9.885, 3.639, 9.849], [6.356, 8.577, 3.023], [1.232, 9.734, 7.321]], "Zn": [[5.41, 5.572, 2.898], [1.133, 9.483, 3.794], [10.187, 0.756, 9.75], [6.544, 2.133, 8.258], [8.918, 4.621, 7.01], [6.822, 6.998, 8.121], [7.238, 4.947, 9.981], [7.375, 6.503, 4.911], [1.448, 1.371, 4.8]]}}, "run_times": ["r²SCAN response to a field in our DFT code, 4 runs (96 to 99 atoms): 26 to 34 s each on one H100."]}